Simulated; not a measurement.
{"formula": "Ba2LuCu3O7", "space_group": "Pmmm", "property": "band gap", "method": {"name": "HSE06, without phonons or spin–orbit coupling", "program": "dft", "known_error": "In our tests HSE06 left no gap in two magnets that are measured to have one of about 1 eV or more."}, "notes": ["The calculation keeps the crystal's symmetry, so it could miss a gap that needs orbitals or charges to order, or atoms to pair.", "The remaining notes are on the crystal's structure and ground state.", "Without a U, r²SCAN can turn an insulating oxide or halide with moments into a metal.", "r²SCAN can give a metal moments that are too large, or that the real one lacks, and can choose the wrong order."], "caution": "Some of these results are doubtful; see the notes after them.", "structure": {"cell": {"a": 3.798, "b": 3.856, "c": 11.611}, "sites": [["Ba", "2q", 0, 0, 0.317], ["Lu", "1a", 0, 0, 0], ["Cu", "1h", 0.5, 0.5, 0.5], ["Cu", "2t", 0.5, 0.5, 0.1428], ["O", "1d", 0.5, 0, 0.5], ["O", "2r", 0, 0.5, 0.1188], ["O", "2s", 0.5, 0, 0.1193], ["O", "2t", 0.5, 0.5, 0.3405]], "relaxed_in": "r²SCAN", "starting_structure": "a calculated one from the Materials Project"}, "values": {"band_gap_eV": 0.0, "sizes_of_the_largest_moments_within_atomic_spheres_μB": {"Cu": 0.66}}, "ground_state": {"method": "r²SCAN", "program": "dft", "energy_above_hull_meV_per_atom": 21, "band_gap_eV": 0.0, "magnetic_order": "antiferromagnetic"}, "notes_on_the_results": {"notes": ["HSE06's state is the lower of two that were found with the d or f orbitals filled differently, by 4 meV per atom."]}, "run_times": {"this_property": ["HSE06 single point with band energies, 2 runs (26 atoms, 75 k-points, bands at 10 k-points, spin-polarised): 28 to 29 min each on 32 vCPUs (AMD EPYC).", "PBEsol+U single point, 2 runs (26 atoms, 9 k-points, spin-polarised): 19 s each on 4 vCPUs (AMD EPYC).", "PBEsol+U search for the lowest filling of the orbitals (26 atoms, 9 k-points, spin-polarised, light settings): 16 s on 4 vCPUs (AMD EPYC).", "Together these used 31 vCPU-hours."]}}